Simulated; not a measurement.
{"formula": "SrTiTeO6", "space_group": "P312", "property": "piezoelectric response", "method": {"name": "r²SCAN, from the Berry phases and stresses of strained cells, the Born charges and the vibrations at Γ, at 0 K", "program": "dft", "known_error": "In our tests of r²SCAN on three crystals like wurtzite, d₃₃ was 2 to 20% from the measured one, and a soft crystal's coefficients, or those whose electrons' and atoms' parts largely cancel, can be much further off."}, "notes": ["The coefficients are the independent ones of one domain, in Voigt's notation, with x along a and y in the plane of a and b. e is for a held strain, and d for a free crystal. Both change sign in the inverted crystal.", "The values leave out spin–orbit coupling.", "The remaining notes are on the crystal's structure and ground state.", "In a wide-gap oxide of Ti, V, Nb, Ta, Mo or W, the gap in r²SCAN is typically 0 to 15% below the measured edge of absorption, by our tests."], "caution": "Some of these results are doubtful; see the notes after them.", "structure": {"cell": {"a": 5.198, "c": 5.355}, "sites": [["Sr", "1a", 0, 0, 0], ["Ti", "1d", "1/3", "2/3", 0.5], ["Te", "1f", "2/3", "1/3", 0.5], ["O", "6l", 0.3852, 0.006, 0.7019]], "relaxed_in": "r²SCAN", "starting_structure": "a calculated one, made by putting other elements into a structure from the Materials Project or the Crystallography Open Database and relaxing it with the learned potential PET-OMat"}, "values": {"largest_longitudinal_e_C_per_m2": 0.01, "largest_longitudinal_d_pC_per_N": 0.2, "largest_shear_d_pC_per_N": 1.3, "size_of_hydrostatic_d_pC_per_N": 0.0, "largest_longitudinal_g_mV_m_per_N": 1.2, "largest_thickness_coupling_k2_percent": 0.0, "largest_shear_thickness_coupling_k2_percent": 0.0, "largest_clamped_film_e31f_C_per_m2": 0.05, "largest_harvesting_figure_GPa": 0.02, "e_C_per_m2": {"e14": 0.05, "e22": -0.01}, "d_pC_per_N": {"d14": 1.3, "d22": 0.2}, "elastic_constants_GPa": {"C11": 232, "C12": 114, "C13": 55.0, "C33": 111, "C44": 41.5, "C15": -18.4}}, "ground_state": {"method": "r²SCAN", "program": "dft", "energy_above_hull_meV_per_atom": 0, "magnetic_order": "none"}, "notes_on_the_results": {"notes": ["The longitudinal e is largest in size along the lattice's [1 −1 0], at −0.01 C/m². Of that, −0.02 comes from the electrons with the atoms held, and +0.01 from the atoms' shifts.", "A plate's most nearly longitudinal thickness vibration has a coupling k² of under 0.1%, however the plate is cut. A shear thickness vibration's k² is under 0.1% in any cut.", "In a film that its substrate holds in the plane, the transverse coefficient e₃₁,f, which is the charge on its faces for a stretch in the plane, is up to 0.05 C/m² in size, with the film's normal along the lattice's [1 −1 0]. With that normal, e₃₁,f is +0.05 C/m² for a stretch along (x, y, z) = (0.37, 0.63, 0.68), against −0.04 for one across that. Of the +0.05, +0.07 comes from the electrons with the atoms held, and −0.02 from the atoms' shifts. The harvesting figure e₃₁,f²/ε is under 0.1 GPa.", "In size, the largest longitudinal d is 0.2 pC/N, along the lattice's [1 −1 0]. The largest voltage coefficient g of a plate with electrodes on its faces, which is d over the free crystal's permittivity, both along its normal, is 1.2 mV m/N, along the lattice's [1 −1 0]. The largest shear coefficient of any cut is 1.3 pC/N in size, with the field along (x, y, z) = (0.99, 0.00, 0.12), and the shear in the plane normal to the field. The crystal isn't polar, so an equal pressure on all sides gives no polarisation.", "No total e here reaches 0.1 C/m², and two programs' values can differ by 0.02 C/m², so e and the figures that follow from it are rough."]}, "run_times": {"this_property": ["r²SCAN DFPT Γ-point phonons, permittivity and Born charges with their ground state (9 atoms, 81 k-points, further k-points of its own for the field's response): 16 s on 16 vCPUs (AMD EPYC).", "r²SCAN single point with Berry-phase polarisation, 5 runs (9 atoms, 5×5×5 k-mesh): 9 to 12 s each on 4 vCPUs (AMD EPYC), summing to 57 s.", "Together these used 8.1 vCPU-minutes."]}}